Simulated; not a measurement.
{"formula": "TiNb4Te8", "space_group": "P6_3/mmc", "property": "band gap", "method": {"name": "HSE06, without phonons or spin–orbit coupling", "program": "dft", "known_error": "In our tests HSE06 left no gap in two magnets that are measured to have one of about 1 eV or more."}, "notes": ["The calculation keeps the crystal's symmetry, so it could miss a gap that needs orbitals or charges to order, or atoms to pair.", "The remaining notes are on the crystal's structure and ground state.", "r²SCAN+rVV10 can give a metal moments that are too large, or that the real one lacks, and can choose the wrong order."], "caution": "The crystal's structure or ground state is in some doubt; see the notes after the results.", "values": {"band_gap_eV": 0.0, "sizes_of_the_largest_moments_within_atomic_spheres_μB": {"Ti": 0.88}}, "structure": {"cell": {"a": 7.45, "c": 13.854}, "sites": [["Ti", "2a", 0, 0, 0], ["Nb", "2b", 0, 0, 0.25], ["Nb", "6h", 0.4897, 0.9794, 0.25], ["Te", "4f", "1/3", "2/3", 0.1133], ["Te", "12k", 0.1689, 0.3378, 0.6227]], "relaxed_in": "r²SCAN+rVV10", "starting_structure": "a guess, made by putting other elements into another crystal's structure, and relaxing or resizing it with learned potentials"}, "ground_state": {"method": "r²SCAN+rVV10", "program": "dft", "energy_above_hull_meV_per_atom": 0, "band_gap_eV": 0.0, "band_gap_with_spin_orbit_eV": 0.0, "magnetic_order": "antiferromagnetic", "kind_of_order_is_decided_in_this_method": false}, "notes_on_the_results": {"notes": ["The remaining notes are on the crystal's structure and ground state.", "The magnetic order is undecided, since the lowest states are too close to rank with confidence.", "A distortion to a lower symmetry shifts atoms by up to 0.02 Å, which is averaged out in the structure that is given."]}, "run_times": {"this_property": ["HSE06 single point with band energies (52 atoms, 4 k-points, bands at 3 k-points, spin-polarised): 4.2 min on 32 vCPUs (Intel Xeon).", "PBEsol+U single point, 4 runs (52 atoms, 2 k-points, spin-polarised): 28 to 97 s each on 4 vCPUs (Intel Xeon), summing to 3.8 min.", "PBEsol+U search for the lowest filling of the orbitals (52 atoms, 2 k-points, spin-polarised, light settings): 15 min on 16 vCPUs (Intel Xeon).", "HSE06 single point (52 atoms, 4 k-points, spin-polarised): 3.2 min on 32 vCPUs (Intel Xeon).", "Together these used 8.1 vCPU-hours."]}}